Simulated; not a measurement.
{"step": "Hf(CH3)2Cp2* → Hf(CH3)Cp2* + CH3*", "abbreviations": {"Cp": "cyclopentadienyl, C5H5"}, "face": "HfN(100)", "about": "Part of a network of reactions for the thermal atomic layer deposition of HfN on itself. The slab was cut from the crystal at rev-vdW-DF2's lattice (a = 4.529 Å), and is 6.9 Å thick, with its lowest 50% of atoms held and Hf and N outermost. In rev-vdW-DF2 it had the lowest surface energy of 6 endings with the film's own formula, of 6 low-index faces that aren't polar, each in its smallest cell. In rev-vdW-DF2's tests of this slab with Cl, CO and an adatom, a finer k-mesh than the energies' moved an energy of adsorption by up to 0.02 eV (1.1%), a wider cell (where the site was the same) by 0.01 eV (0.6%), and more held layers by 0.07 eV (3.0%), where the percentages are of those energies' mean size. Its low work function can bring the program's warning of density in the vacuum, but 7.5 Å more vacuum moved the energies of NH₃, NH₂ and Br by at most 0.001 eV (0.1% of their binding). Vibrations are taken on a rigid slab, so by the reduced mass the stretch of a bond to one of its N, other than H's, can be a quarter or more too low.", "method": "Plane-wave PAW DFT in our DFT code. rev-vdW-DF2 made the structures and vibrations, from starts that learned potentials proposed, and r²SCAN+rVV10, optB88-vdW and RPBE are single points on those structures. optB88-vdW is close kin to rev-vdW-DF2, so their agreement shows little, and RPBE has no dispersion, so it binds large fragments too weakly. A star marks what is adsorbed. Each fragment is alone in its cell on a clean face, where a film that grows is crowded and rough. Energies are electronic, with no zero-point energy unless they say so. The slab is Hf60N60, with its lowest 60 atoms held, in a cell of 1.54 nm² by 27.5 Å, with a dipole correction. Its k-mesh is 2×2 shifted for structures and 3×3 shifted for energies, which are extrapolated from a Gaussian smearing of 0.2 eV. Each energy had a search for lower electronic states. rev-vdW-DF2's also tested for a magnet, and the other methods have spin only where it found one. Wavenumbers are with the slab held still, so by the reduced mass the stretch of a bond to one of its atoms is too low, by up to about half where that atom is much the lighter. Reactants and products are each at their lowest found, and apart, from runs that aren't among those timed here. For a metal complex that any cycle doses, a whole silane, H2, O2, O3 and N2O, that is only among the forms in which it lands from the gas. Free molecules and solids were relaxed in rev-vdW-DF2 too, in cells and meshes of their own, and each method has one cutoff for them and the slab. Atoms count as bonded within 1.22 times the sum of their covalent radii plus 0.1 Å, and hollows of different stacking aren't told apart.", "search": "The learned potential PET-MAD began 18 scans and 40 guesses with the bonds half made, and refined the lowest, which it also tried at 24 other places. Another learned potential climbed from 32 copies of the lowest tops. DFT tried 1 of the lowest paths, and a lower one may exist. Moves between sites and conformers are taken to be faster than the step. One calculator jumped between all these structures, which is the likely cause of any warning on its trajectory's energy.", "known_errors": ["Against 15 barriers of small molecules on Ru, Rh, Ir and NiAl, derived from measurements (three are those of functionals that match molecular beams, one of them RPBE), the mean absolute error was 0.41 eV (46% of the mean size) in rev-vdW-DF2, 0.50 (55%) in r²SCAN+rVV10, 0.35 (39%) in optB88-vdW and 0.16 (18%) in RPBE. On average rev-vdW-DF2 put the 7 from the gas 0.56 eV (77%) too low, the 5 splittings on the surface 0.29 eV (31%) too low and the 3 recombinations 0.28 eV (22%) too high. In rev-vdW-DF2, 29 differences between them of over 0.2 eV (0.87 on average) were 58% off, and 86% had the right sign. So rev-vdW-DF2 missed our pass mark (0.2 eV and 25%, with differences under 50% off and 85% right in sign). RPBE met it. Trends between faces are barely tested. No measured case had a halogen, a precursor or a large ligand, or was on Mo or a silicide.", "In all 26 whole reactions that were checked against tabulated enthalpies (of metal halides, carbonyls and RuO₄), all four methods put the way from the gaseous precursor to the film too far uphill, by a mean 1.6 to 1.9 eV a molecule (47% to 57% of the mean size). Their spread doesn't show this error, and how it's shared among the steps is unknown.", "A random 162 steps were searched again on PET-MAD alone, about three times as hard and from another seed. In rev-vdW-DF2 its top was over 0.1 eV lower (about 14% of a typical barrier) in 24, and that much higher in 11. Only 10 of the lower ones were converged saddles that lead to the products, and those were at most 0.5 eV lower.", "As a test of the program alone, VASP made r²SCAN+rVV10 single points on the same structures for 1099 steps of smaller fragments without spin. Its barriers differed from our DFT code's by a mean 0.004 eV (0.6% of their mean size), and by at most 0.03."], "outcome": "The top is a saddle that was converged on DFT's forces, with a negative curvature along its mode. DFT relaxations from its two sides gave the structures before and after it. Those could stop at 0.05 eV/Å, so either may be a shelf and no true minimum.", "top_above_the_reactants_eV": {"rev-vdW-DF2": 0.74, "r²SCAN+rVV10": 0.6, "optB88-vdW": 0.66, "RPBE": 1.13, "range": "0.53 eV, 68% of their mean size (0.14 eV without RPBE)"}, "top_above_the_free_molecule_eV": {"rev-vdW-DF2": -0.33, "r²SCAN+rVV10": -0.73, "optB88-vdW": -0.57, "RPBE": 1.33, "range": "2.06 eV, 278% of their mean size (0.40 eV without RPBE)", "signs": "differ, but only by RPBE's"}, "reaction_energy_eV": {"r²SCAN+rVV10": -1.09, "optB88-vdW": -0.81, "RPBE": 0.09, "signs": "differ, but only by RPBE's"}, "rates": {"about": "By transition-state theory, at kT/h over the highest in free energy of the top and the two sides, with no tunnelling, diffusion or count of equivalent paths. Where two fragments meet, a constant is per site, and is to be multiplied by both coverages. The adsorbate's atoms vibrate harmonically on a rigid slab, with imaginary modes and those under 50 cm⁻¹ raised to that, which understates the entropy of what is loosely bound.", "°C": [200, 300, 400], "forward": {"rev-vdW-DF2_zero_point_change_to_the_top_eV": -0.06, "rev-vdW-DF2_prefactor_over_the_top_at_300_°C_per_s": "5.7e+11", "log10_rate_constant_per_s": {"rev-vdW-DF2": [4.5, 5.8, 6.7], "r²SCAN+rVV10": [6.0, 7.0, 7.7], "optB88-vdW": [5.3, 6.4, 7.2], "RPBE": [0.3, 2.3, 3.7], "range": [5.7, 4.7, 4.0], "range_without_RPBE": [1.5, 1.2, 1.0]}}, "backward": {"rev-vdW-DF2_zero_point_change_to_the_top_eV": -0.01, "rev-vdW-DF2_prefactor_over_the_top_at_300_°C_per_s": "2.6e+12", "log10_rate_constant_per_s": {"rev-vdW-DF2": [-3.8, -0.9, 1.0], "r²SCAN+rVV10": [-5.5, -2.3, -0.1], "optB88-vdW": [-3.2, -0.5, 1.4], "RPBE": [1.4, 3.4, 4.7], "range": [6.9, 5.7, 4.8], "range_without_RPBE": [2.3, 1.8, 1.5]}}, "from_the_gas": {"about": "Of an ideal gas that is trapped at every collision, and then either leaves or takes this step, on 15 sites a nm².", "collisions_per_site_and_s_at_10_Pa": [4400.0, 4000.0, 3700.0], "log10_chance_per_collision": {"rev-vdW-DF2": [-2.2, -2.7, -3.1], "r²SCAN+rVV10": [0.0, -0.1, -0.3], "optB88-vdW": [-0.1, -0.7, -1.3], "RPBE": [-19.8, -17.3, -15.5], "range": [19.8, 17.2, 15.2], "range_without_RPBE": [2.2, 2.6, 2.8]}}}, "in_rev-vdW-DF2": {"apart": {"Hf(CH3)2Cp2*": "C to 1 Hf (×2)", "Hf(CH3)Cp2*": "Hf to 4 Hf and 1 N; C to 1 Hf (×3); H to 1 Hf (×2)", "CH3*": "C to 1 Hf"}, "along_the_path": {"before": {"eV_against_the_top_on_the_structures_mesh": -0.59, "parting_Hf1–C2_Å": 2.29, "bonded": "C to 1 Hf; H to 1 Hf"}, "top": {"eV_against_the_top_on_the_structures_mesh": 0.0, "parting_Hf1–C2_Å": 3.04, "bonded": "Hf to 1 Hf; C to 1 Hf (×2)"}, "after": {"eV_against_the_top_on_the_structures_mesh": -1.64, "parting_Hf1–C2_Å": 6.78, "bonded": "Hf to 4 Hf and 1 N; C to 1 Hf (×4); H to 1 Hf (×2)"}}, "at_the_top": {"bonds_to_the_slab_Å": {"Hf1–Hf(s)": [3.72], "C2–Hf(s)": [2.32], "C6–Hf(s)": [2.77]}, "own_bonds_Å": {"Hf1–H4": 2.16, "Hf1–C6": 2.3, "Hf1–C10": 2.59, "Hf1–C12": 2.54, "C10–C12": 1.42, "Hf1–C14": 2.45, "C12–C14": 1.43, "Hf1–C16": 2.44, "C14–C16": 1.43, "Hf1–C18": 2.54, "C10–C18": 1.41, "C16–C18": 1.42, "Hf1–C20": 2.54, "Hf1–C22": 2.45, "C20–C22": 1.43, "Hf1–C24": 2.44, "C22–C24": 1.42, "Hf1–C26": 2.54, "C24–C26": 1.42, "Hf1–C28": 2.59, "C20–C28": 1.42, "C26–C28": 1.41}, "bader_charge_e": -0.8, "bader_charges_e": {"Hf1": 1.75, "C2": -0.46, "C6": -0.53, "C10": -0.12, "C12": -0.18, "C14": -0.17, "C16": -0.17, "C18": -0.14, "C20": -0.18, "C22": -0.17, "C24": -0.17, "C26": -0.14, "C28": -0.12}, "work_function_eV": {"clean": 2.87, "with_it": 2.69}, "d_band_centre_of_the_bonded_atoms_when_clean_eV": 1.44, "largest_move_of_a_slab_atom_Å": 0.19, "wavenumbers_cm-1": "39i 25 49 56 59 68 69 81 130 166 187 197 220 230 239 250 264 274 277 292 295 354 437 443 557 586 588 589 594 638 742 744 761 767 779 785 813 822 823 830 835 840 856 874 879 993 997 1002 1002 1004 1046 1052 1054 1056 1115 1116 1128 1242 1243 1281 1345 1348 1364 1367 1377 1389 1391 1414 1416 1422 1423 2522 2828 2890 2890 2996 3051 3058 3058 3105 3105 3134 3136 3146 3149 3158 3161", "structure_Å": "Hf1 0.00 0.00 3.54; C2 1.42 2.39 2.31; H3 2.36 2.20 2.86; H4 0.85 1.42 2.15; H5 0.82 3.12 2.86; C6 -1.10 -1.84 2.71; H7 -0.53 -2.64 2.18; H8 -2.07 -1.72 2.18; H9 -1.39 -2.33 3.66; C10 -2.47 0.76 3.46; H11 -3.12 0.39 2.66; C12 -1.66 1.91 3.38; H13 -1.66 2.66 2.58; C14 -0.92 2.01 4.60; H15 -0.23 2.81 4.87; C16 -1.28 0.90 5.41; H17 -0.94 0.72 6.43; C18 -2.25 0.14 4.70; H19 -2.71 -0.78 5.05; C20 2.47 -0.55 3.38; H21 3.13 -0.20 2.58; C22 2.21 0.15 4.59; H23 2.58 1.13 4.86; C24 1.41 -0.69 5.41; H25 1.09 -0.48 6.43; C26 1.19 -1.91 4.71; H27 0.60 -2.76 5.06; C28 1.84 -1.82 3.46; H29 1.82 -2.57 2.67; Hf(s) -0.69 -1.12 0.06; Hf(s) 1.64 2.76 0.03"}}, "notes": ["Hf(CH3)2Cp2* is taken as it lands from the gas, with no full bond from its Hf to the slab. A form with one may be much lower, and may be the one in which it lands on another face.", "Whatever has over nine atoms other than H is in a wider cell than the rest. Each energy is taken against its own cell's clean slab.", "In RPBE the reactant lies above the free molecule at this structure, so that method's rates here mean little."], "run_times": ["a search for a fragment's poses with the learned potential PET-MAD (149 atoms): 1,590 s on 16 vCPUs (Intel Xeon).", "a search for a step's saddles with the learned potential PET-MAD (149 atoms): 3,179 s on 16 vCPUs (AMD EPYC).", "rev-vdW-DF2 search for a saddle and its ends in our DFT code, with the learned potential PET-MAD choosing the steps, 2 runs (149 atoms): 1,273 to 10,486 s each on 16 vCPUs (AMD EPYC, Intel Xeon).", "rev-vdW-DF2 relaxation of a slab in our DFT code (120 atoms): 125 s on 16 vCPUs (AMD EPYC).", "a run of our DFT code that needed more memory, 6 runs (120 to 149 atoms): 345 to 2,972 s each on 16 vCPUs (AMD EPYC, Intel Xeon).", "rev-vdW-DF2 single point on a slab in our DFT code, with a search for lower electronic states, 2 runs (120 to 149 atoms): 720 to 1,102 s each on 32 vCPUs (AMD EPYC, Intel Xeon).", "r²SCAN+rVV10 single point on a slab in our DFT code, with a search for lower electronic states, 2 runs (120 to 149 atoms): 660 to 994 s each on 16 vCPUs (AMD EPYC, Intel Xeon).", "optB88-vdW single point on a slab in our DFT code, with a search for lower electronic states, 2 runs (120 to 149 atoms): 265 to 323 s each on 16 vCPUs (AMD EPYC, Intel Xeon).", "RPBE single point on a slab in our DFT code, with a search for lower electronic states, 2 runs (120 to 149 atoms): 226 to 241 s each on 16 vCPUs (AMD EPYC, Intel Xeon).", "rev-vdW-DF2 single point on a slab in our DFT code, with a search for lower electronic states (120 atoms): 122 s on 16 vCPUs (AMD EPYC).", "searches for saddles and their ends with a learned potential, and not DFT (149 atoms): 26 s on one shared H100.", "rev-vdW-DF2 force constants of an adsorbate by finite differences in our DFT code, 5 runs (149 atoms): 1,534 to 2,497 s each on 32 vCPUs (AMD EPYC)."]}